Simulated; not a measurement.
{"formula": "Cu5Cl7", "space_group": "P-1", "property": "band gap", "method": {"name": "HSE06, without phonons or spin–orbit coupling", "program": "dft", "known_error": "In our tests HSE06 and r²SCAN disagreed on which magnets are half-metals, as on Co₂MnSi and Co₂FeSi, and we have no test of one spin's gap against measurement."}, "notes": ["HSE06 exaggerates a metal's splitting of the spins, and can make a half-metal of one that really has no such gap, or no moments.", "The calculation keeps the crystal's symmetry, so it could miss a gap that needs orbitals or charges to order, or atoms to pair.", "The remaining notes are on the crystal's structure and ground state.", "r²SCAN binds monovalent Cu in halides too weakly against divalent Cu and the metal, by 0.3 to 0.5 eV for each Cu atom in our tests against measurement. So it makes the real CuCl, CuBr and CuI unstable, and halides with less Cu too stable.", "Without a U, r²SCAN can turn an insulating oxide or halide with moments into a metal.", "r²SCAN can give a metal moments that are too large, or that the real one lacks, and can choose the wrong order."], "caution": "The crystal's structure or ground state is in some doubt; see the notes after the results.", "structure": {"cell": {"a": 3.532, "b": 5.86, "c": 12.638, "alpha": 75.11, "beta": 79.39, "gamma": 90.49}, "sites": [["Cu", "1a", 0, 0, 0], ["Cu", "2i", 0.1863, 0.1626, 0.6248], ["Cu", "2i", 0.3753, 0.4125, 0.2198], ["Cl", "1b", 0, 0, 0.5], ["Cl", "2i", 0.1254, 0.8334, 0.7849], ["Cl", "2i", 0.3335, 0.5952, 0.3608], ["Cl", "2i", 0.454, 0.7374, 0.067]], "relaxed_in": "r²SCAN", "starting_structure": "a calculated one from the Alexandria database"}, "values": {"band_gap_eV": 0.0, "gap_of_one_spin_eV": 3.73, "sizes_of_the_largest_moments_within_atomic_spheres_μB": {"Cu": 0.54, "Cl": 0.12}}, "ground_state": {"method": "r²SCAN", "program": "dft", "energy_above_hull_meV_per_atom": 31, "band_gap_eV": 0.0, "magnetic_order": "ferromagnetic", "kind_of_order_is_decided_in_this_method": false}, "notes_on_the_results": {"notes": ["The bands touch, cross or nearly do, so any gap is under 0.05 eV.", "The band edges aren't followed once the gap has closed, so how far the bands overlap or have crossed is unknown.", "It is a half-metal in HSE06: the majority spin has a gap of 3.73 eV, with the Fermi level about 0.6 eV above the gap's lower edge.", "In r²SCAN it is a half-metal too.", "The remaining notes are on the crystal's structure and ground state.", "The crystal's relaxation moved far from the starting structure.", "The magnetic order is undecided, since the lowest states are too close to rank with confidence."]}, "run_times": {"this_property": ["HSE06 single point with band energies, 2 runs (12 atoms, 64 k-points, bands at 3 k-points, spin-polarised): 2.6 to 2.8 min each on 16 vCPUs (Intel Xeon).", "PBEsol+U single point, 2 runs (12 atoms, 16 k-points, spin-polarised): 7 to 9 s each on 4 vCPUs (Intel Xeon).", "PBEsol+U search for the lowest filling of the orbitals (12 atoms, 16 k-points, spin-polarised, light settings): 21 s on 4 vCPUs (Intel Xeon).", "Together these used 89 vCPU-minutes."]}}